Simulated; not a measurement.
{"formula": "CsBa2LaBr8", "space_group": "Pmmm", "property": "effective masses", "method": {"name": "r²SCAN+rVV10 without spin–orbit coupling or phonons, as the bare bands' conductivity masses, averaged over each edge's carriers at 300 K", "program": "The DFT code and BoltzTraP2 26.3.1"}, "notes": ["A carrier's mass is the harmonic mean over directions.", "The distance to the next band is the least at one k-point, among the states within 0.1 eV of the edge.", "A density-of-states mass gives the effective density of states at 300 K, and can lie under the conductivity mass where a band isn't parabolic.", "Values are capped at 50 mₑ. A heavier mass is only rough, and the interpolation's noise can make it far too light.", "Coordinates of k are in the reciprocal axes of the conventional cell.", "The remaining notes are on the crystal's structure and ground state.", "The gap of a halide in r²SCAN+rVV10 is typically 25 to 35% too narrow, by our tests."], "caution": "Some of these results are doubtful; see the notes after them.", "structure": {"cell": {"a": 5.517, "b": 7.696, "c": 10.622}, "sites": [["Cs", "1a", 0, 0, 0], ["Ba", "2t", 0.5, 0.5, 0.2478], ["La", "1c", 0, 0, 0.5], ["Br", "2o", 0.5, 0.2656, 0], ["Br", "2p", 0.5, 0.2227, 0.5], ["Br", "4u", 0, 0.2529, 0.283]], "relaxed_in": "r²SCAN+rVV10", "starting_structure": "a calculated one from the Alexandria database"}, "values": {"electron_mass_mₑ": "over 50", "electron_masses_by_direction_mₑ": {"along a": 20, "along b": "over 50", "along c": "over 50"}, "electron_density_of_states_mass_mₑ": 24, "effective_density_of_conduction_states_at_300_K_per_cm3": 3e+21, "conduction_bottom_at": "zone-boundary point k = (0.5, 0, 0)", "distance_to_the_next_conduction_band_eV": 0.0, "hole_mass_mₑ": 1.5, "hole_masses_by_direction_mₑ": {"along b": 0.52, "along a": 12, "along c": "over 50"}, "hole_density_of_states_mass_mₑ": 4.1, "effective_density_of_valence_states_at_300_K_per_cm3": 2.1e+20, "valence_top_at": "zone-boundary point k = (0, 0, 0.5)", "distance_to_the_next_valence_band_eV": 0.28}, "ground_state": {"method": "r²SCAN+rVV10", "program": "dft", "energy_above_hull_meV_per_atom": 75, "magnetic_order": "none"}, "notes_on_the_results": {"notes": ["Electrons, whose edge lies at the zone-boundary point k = (0.5, 0, 0): 20.2 mₑ along a, 310 along b and 5700 along c, with a harmonic mean of 57. Their density-of-states mass, with all bands and valleys, is 24.2 mₑ. At the edge's own wavevector, the next band lies 0.03 eV higher. Among the states within 0.1 eV of the edge, that vertical distance falls to zero.", "Holes, whose edge lies at the zone-boundary point k = (0, 0, 0.5): 0.52 mₑ along b, 11.7 along a and 240 along c, with a harmonic mean of 1.50. Their density-of-states mass, with all bands and valleys, is 4.14 mₑ. At the edge's own wavevector, the next band lies 0.68 eV lower. Among the states within 0.1 eV of the edge, that vertical distance falls to about 0.28 eV.", "HSE06 puts the conduction bottom at Γ, so the electrons' masses may differ from these.", "HSE06 puts the valence top at Γ, so the holes' masses may differ from these.", "The remaining notes are on the crystal's structure and ground state.", "The crystal's relaxation began in space group P2/m with 12 atoms in the primitive cell, and ended within 0.03 Å of the higher symmetry of space group Pmmm."], "on_the_method": {"known_error": "We have no test on bands as narrow as its electrons', whose masses depend strongly on the functional, and whose real carriers often hop as small polarons, while in our tests the holes' masses of nine semiconductors were 13% off HSE06's."}}, "run_times": {"this_property": ["r²SCAN+rVV10 single point with band energies, 6 runs (12 atoms, 24 k-points): from 6 s (bands at 42 k-points) to 34 s (bands at 270 k-points) on 16 vCPUs, summing to 91 s.", "BoltzTraP2, band interpolation and Boltzmann transport (12 atoms, 10 bands, 755 irreducible k-points): 22 s on 4 vCPUs (AMD EPYC).", "Together these used 26 vCPU-minutes."]}}